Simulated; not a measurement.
{"fragment": "CH3CH(CH3)NCHCHNC(CH2)CH3", "formula": "C8H14N2", "face": "δ-Ni₂Si(100)", "about": "Part of a network of reactions for the thermal atomic layer deposition of Ni2Si on itself. The slab was cut from the crystal at rev-vdW-DF2's lattice (a = 5.016, b = 3.715, c = 7.040 Å), and is 6.9 Å thick, with its lowest 44% of atoms held and Ni outermost. In rev-vdW-DF2 it had the lowest surface energy, by only 1 to 3%, of 57 endings of 9 low-index faces that aren't polar, each in its smallest cell, at chemical potentials midway between those of the film's equilibria with its two neighbouring solids. In rev-vdW-DF2's tests of this slab with Cl, CO and an adatom, a finer k-mesh than the energies' moved an energy of adsorption by up to 0.007 eV (0.5%), a wider cell (where the site was the same) by 0.009 eV (0.7%), and more held layers by 0.07 eV (5.0%), where the percentages are of those energies' mean size. The film is taken to be this form of the crystal, though it may grow in another, or be amorphous.", "method": "Plane-wave PAW DFT. rev-vdW-DF2 made the structures and vibrations, from starts that learned potentials proposed, and r²SCAN+rVV10, optB88-vdW and RPBE are single points on those structures. optB88-vdW is close kin to rev-vdW-DF2, so their agreement shows little, and RPBE has no dispersion, so it binds large fragments too weakly. A star marks what is adsorbed. Each fragment is alone in its cell on a clean face, where a film that grows is crowded and rough. Energies are electronic, with no zero-point energy unless they say so. The slab is Ni72Si36, with its lowest 48 atoms held, in a cell of 1.57 nm² by 25 Å, with a dipole correction. Its k-mesh is 2×2 shifted for structures and 2×2 shifted for energies, which are extrapolated from a Gaussian smearing of 0.2 eV. Each energy had a search for lower electronic states. rev-vdW-DF2's also tested for a magnet, and the other methods have spin only where it found one. Free molecules and solids were relaxed in rev-vdW-DF2 too, in cells and meshes of their own, and each method has one cutoff for them and the slab. Atoms count as bonded within 1.22 times the sum of their covalent radii plus 0.1 Å, and hollows of different stacking aren't told apart. Wavenumbers are with the slab held still, so by the reduced mass the stretch of a bond to one of its atoms is too low, by up to about half where that atom is much the lighter.", "search": "The learned potential PET-MAD relaxed 112 starts, which were made by docking it at random sites. It then tried 96 changes to the lowest. Another learned potential relaxed 144 more starts. DFT relaxed 4 of the proposed structures.", "known_errors": ["Against 9 binding energies of H, O and small molecules on Ru, Rh and Ir, derived from measurements, the mean absolute error was 0.33 eV (29% of the mean size) in rev-vdW-DF2, 0.49 (43%) in r²SCAN+rVV10, 0.33 (29%) in optB88-vdW and 0.29 (25%) in RPBE. In rev-vdW-DF2, all of them were too strong. RPBE's error is mostly that of NH₃ and two alkanes, which it binds too weakly or not at all. In rev-vdW-DF2, 7 differences between them of over 0.2 eV (0.61 on average) were 25% off, and 100% had the right sign. So rev-vdW-DF2 missed our pass mark (0.2 eV and 25%, with differences under 50% off and 85% right in sign). Trends between faces are barely tested. No measured case had a halogen, a precursor or a large ligand, or was on Mo or a compound.", "A random 75 early fragments were searched again, about three times as hard and from another seed. In rev-vdW-DF2 that found a state over 0.1 eV lower (3% of a mean formation energy) in 6 of them, by at most 0.8 eV. The larger ones among them had had about 50 to 65 starts on PET-MAD, where later ones have 112."], "adsorption_energy_eV": {"reaction": "CH3CH(CH3)NCHCHNC(CH2)CH3(g) → CH3CH(CH3)NCHCHNC(CH2)CH3*", "rev-vdW-DF2": -3.07, "r²SCAN+rVV10": -3.56, "optB88-vdW": -2.98, "RPBE": -0.61, "range": "2.95 eV, 115% of their mean size (0.58 eV without RPBE)", "signs": "agree"}, "formation_energy_eV": {"reaction": "8 CH4(g) + 2 NH3(g) → CH3CH(CH3)NCHCHNC(CH2)CH3* + 12 H2(g)", "rev-vdW-DF2": 6.55, "r²SCAN+rVV10": 7.32, "optB88-vdW": 6.5, "RPBE": 10.24, "range": "3.74 eV, 49% of their mean size (0.82 eV without RPBE)", "signs": "agree"}, "desorption": {"about": "Whole, by detailed balance with an ideal gas, assuming that every collision sticks with no barrier, on 15 sites a nm². It may react sooner. The adsorbate's atoms vibrate harmonically on a rigid slab, with imaginary modes and those under 50 cm⁻¹ raised to that, which understates the entropy of what is loosely bound.", "°C": [200, 300, 400], "rev-vdW-DF2_zero_point_change_on_adsorbing_eV": 0.03, "free_energy_of_adsorption_at_10_Pa_eV": {"rev-vdW-DF2": [-1.39, -1.04, -0.69], "r²SCAN+rVV10": [-1.88, -1.53, -1.18], "optB88-vdW": [-1.3, -0.95, -0.6]}, "log10_rate_constant_per_s": {"rev-vdW-DF2": [-11.0, -5.3, -1.4], "r²SCAN+rVV10": [-16.2, -9.6, -5.1], "optB88-vdW": [-10.0, -4.6, -0.8], "range": [6.2, 5.0, 4.3]}, "unbound_at_this_structure_or_too_weakly_bound_for_a_rate_in": ["RPBE"]}, "in_rev-vdW-DF2": {"bonded": "C to 1 Ni (×3); N to 1 Ni; N to 1 Ni and 1 Si; H to 1 Ni", "bonds_to_the_slab_Å": {"C1–Ni(s)": [2.04], "C4–Ni(s)": [2.12], "N9–Ni(s)": [2.04], "C12–Ni(s)": [2.05], "N14–Si(s)": [1.84], "N14–Ni(s)": [2.08], "H18–Ni(s)": [1.78]}, "own_bonds_Å": {"C1–C4": 1.42, "C4–C5": 1.51, "C4–N9": 1.39, "N9–C10": 1.34, "C10–C12": 1.42, "C12–N14": 1.46, "N14–C15": 1.5, "C15–C17": 1.52, "C15–C21": 1.53}, "bader_charge_e": -1.02, "bader_charges_e": {"C1": -0.14, "C4": 0.32, "C5": 0.03, "N9": -1.14, "C10": 0.46, "C12": 0.18, "N14": -1.29, "C15": 0.33, "C17": -0.04, "C21": 0.02}, "work_function_eV": {"clean": 4.96, "with_it": 4.01}, "d_band_centre_of_the_bonded_atoms_when_clean_eV": -1.42, "largest_move_of_a_slab_atom_Å": 0.49, "wavenumbers_cm-1": "51 74 91 126 139 169 191 219 226 256 257 278 305 343 376 386 419 454 480 488 505 524 573 702 754 793 826 851 864 873 897 908 923 964 994 1003 1027 1070 1102 1119 1149 1232 1270 1284 1291 1303 1318 1343 1353 1357 1392 1414 1426 1430 1436 1443 1464 1527 2534 2908 2912 2935 2964 2975 2995 2999 3004 3019 3032 3033 3057 3110", "poses_and_their_eV_above_it_on_the_structures_mesh": [["C to 1 Ni (×3); N to 1 Ni; N to 1 Ni and 1 Si; H to 1 Ni", 0.0], ["C to 1 Ni (×3); N to 1 Ni; N to 1 Si", 0.12], ["C to 1 Ni (×2); N to 1 Ni (×2)", 0.23], ["C to 1 Ni (×2); N to 2 Ni; N to 1 Ni and 1 Si", 0.29]], "structure_Å": "C1 0.00 0.00 1.80; H2 0.25 -1.06 1.70; H3 -0.94 0.23 2.32; C4 1.07 0.92 1.92; C5 0.89 2.20 2.71; H6 1.32 2.08 3.72; H7 1.37 3.07 2.22; H8 -0.18 2.43 2.81; N9 2.36 0.46 1.65; C10 3.43 1.25 1.84; H11 3.34 2.26 2.25; C12 4.71 0.74 1.50; H13 5.60 1.20 1.97; N14 4.77 -0.70 1.31; C15 5.04 -1.51 2.54; H16 5.29 -0.77 3.32; C17 6.24 -2.43 2.36; H18 5.98 -3.32 1.70; H19 7.14 -1.89 2.03; H20 6.49 -2.93 3.31; C21 3.81 -2.31 2.99; H22 4.04 -2.84 3.93; H23 3.54 -3.05 2.22; H24 2.95 -1.65 3.16; Ni(s) 0.08 1.03 0.04; Ni(s) 2.99 -0.88 0.25; Ni(s) 4.51 1.31 -0.45; Si(s) 5.41 -0.89 -0.40; Ni(s) 6.41 -2.98 0.01"}, "run_times": ["a search for a fragment's poses with the learned potential PET-MAD (132 atoms): 1,359 s on 16 vCPUs (Intel Xeon).", "relaxations with a learned potential, and not DFT (132 atoms): 50 s on one shared H100.", "rev-vdW-DF2 relaxation of a slab, 5 runs (108 to 132 atoms): 70 to 357 s each on 16 vCPUs (AMD EPYC, Intel Xeon).", "rev-vdW-DF2 single point on a slab, with a search for lower electronic states, 3 runs (108 to 132 atoms): 65 to 739 s each on 16 vCPUs (AMD EPYC, Intel Xeon).", "r²SCAN+rVV10 single point on a slab, with a search for lower electronic states, 2 runs (108 to 132 atoms): 264 to 272 s each on 16 vCPUs (AMD EPYC).", "optB88-vdW single point on a slab, with a search for lower electronic states, 2 runs (108 to 132 atoms): 75 to 76 s each on 16 vCPUs (AMD EPYC, Intel Xeon).", "RPBE single point on a slab, with a search for lower electronic states, 2 runs (108 to 132 atoms): 47 to 70 s each on 16 vCPUs (AMD EPYC).", "rev-vdW-DF2 force constants of an adsorbate by finite differences in the DFT code, 4 runs (132 atoms): 1,077 to 1,907 s each on 16 vCPUs (AMD EPYC, Intel Xeon)."]}